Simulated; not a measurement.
{"series": "AlN with n Yb on cation sites, in a cell of 48 formula units, stress-free", "what_changes": "the number n", "about": "These values are gathered from the members' own records, and the series may have further members that aren't given here. A pair of members is compared in the methods that have both. The methods disagree on it if two put it in opposite orders, each by more than any stated margin, and it's otherwise too close to tell if one is within that margin. Signs are counted likewise. A percentage is null where the mean size is within the margin. Agreement between methods doesn't show that they're right.", "quantities": [{"quantity": "the rock salt phase's energy over the wurtzite phase's, in meV per formula unit", "methods_and_checks": ["DFT, from structures that the learned potential PET-MAD proposed. Each semilocal functional has its own relaxations, and any other method is a single point on those of r²SCAN+rVV10. Rock salt's cations are always quasi-random. The nearest checks against measurements follow, for r²SCAN+rVV10. The dopant's share past which rock salt is lower than wurtzite, against where it first appears in films: 33% off on 4 values (mark 25%). This missed our marks. It's 49% against 35 to 40% in AlScN, 37% against 58% in ZnMgO, and 19% against 30% in AlCrN."], "members": [{"member": "n = 0 (Al48N48)", "r²SCAN+rVV10": 300.9, "r²SCAN": 342.2, "PBEsol": 208.7, "LDA": 194.0, "HSE06": 290.4, "RPA@r²SCAN": 313.4}, {"member": "n = 2 (Al46Yb2N48)", "r²SCAN+rVV10": 317.1, "r²SCAN": 359.3, "PBEsol": 222.9, "LDA": 209.7, "HSE06": 311.0}, {"member": "n = 4 (Al44Yb4N48)", "r²SCAN+rVV10": 314.7, "r²SCAN": 357.6, "PBEsol": 221.1, "LDA": 208.3, "HSE06": 313.1}, {"member": "n = 8 (Al40Yb8N48)", "r²SCAN+rVV10": 327.0, "r²SCAN": 370.9, "PBEsol": 235.7, "LDA": 224.5, "HSE06": 334.2}, {"member": "n = 12 (Al36Yb12N48)", "r²SCAN+rVV10": 306.1, "r²SCAN": 350.4, "PBEsol": 221.8, "LDA": 210.3, "HSE06": 320.9}, {"member": "n = 16 (Al32Yb16N48)", "r²SCAN+rVV10": 260.7, "r²SCAN": 304.1, "PBEsol": 189.4, "LDA": 177.9, "HSE06": 280.5}], "agreement": {"margin": 2.0, "all methods": {"on_each_member's_sign": {"agree": 6, "disagree": 0}, "on_each_pair's_order": {"agree": 12, "disagree": 3}}, "r²SCAN against r²SCAN+rVV10": {"on_each_member's_sign": {"agree": 6, "disagree": 0}, "on_each_pair's_order": {"agree": 14, "disagree": 0, "too_close_to_tell": 1}, "mean_difference": 43.0, "mean_absolute_difference_as_percent_of_the_mean_size": 14.1, "mean_absolute_difference_in_changes_between_members_as_percent_of_their_mean_size": 5.3}, "PBEsol against r²SCAN+rVV10": {"on_each_member's_sign": {"agree": 6, "disagree": 0}, "on_each_pair's_order": {"agree": 12, "disagree": 0, "too_close_to_tell": 3}, "mean_difference": -87.8, "mean_absolute_difference_as_percent_of_the_mean_size": 28.8, "mean_absolute_difference_in_changes_between_members_as_percent_of_their_mean_size": 36.9}, "LDA against r²SCAN+rVV10": {"on_each_member's_sign": {"agree": 6, "disagree": 0}, "on_each_pair's_order": {"agree": 12, "disagree": 0, "too_close_to_tell": 3}, "mean_difference": -100.0, "mean_absolute_difference_as_percent_of_the_mean_size": 32.9, "mean_absolute_difference_in_changes_between_members_as_percent_of_their_mean_size": 41.2}, "HSE06 against r²SCAN+rVV10": {"on_each_member's_sign": {"agree": 6, "disagree": 0}, "on_each_pair's_order": {"agree": 12, "disagree": 3}, "mean_difference": 3.93, "mean_absolute_difference_as_percent_of_the_mean_size": 3.3, "mean_absolute_difference_in_changes_between_members_as_percent_of_their_mean_size": 57.4}}}, {"quantity": "the wurtzite phase's gap, in eV", "methods_and_checks": ["DFT, from structures that the learned potential PET-MAD proposed. Each semilocal functional has its own relaxations, and any other method is a single point on those of r²SCAN+rVV10. The gap counts a defect's level. The nearest checks against measurements follow. The HSE06 gap, against AlScN, AlBN, AlYN and ZnMgO films: 12% off on 13 values (mark 10%); the changes are 39% off; 7 of 8 go the right way. This missed our marks."], "members": [{"member": "n = 0 (Al48N48)", "r²SCAN+rVV10": 4.89, "r²SCAN": 4.9, "PBEsol": 4.11, "LDA": 4.42, "HSE06": 5.63, "G₀W₀@r²SCAN": 6.42}, {"member": "n = 2 (Al46Yb2N48)", "r²SCAN+rVV10": 4.72, "r²SCAN": 4.73, "PBEsol": 3.96, "LDA": 4.26, "HSE06": 5.45}, {"member": "n = 4 (Al44Yb4N48)", "r²SCAN+rVV10": 4.36, "r²SCAN": 4.38, "PBEsol": 3.65, "LDA": 3.91, "HSE06": 5.13}, {"member": "n = 8 (Al40Yb8N48)", "r²SCAN+rVV10": 4.11, "r²SCAN": 4.12, "PBEsol": 3.45, "LDA": 3.68, "HSE06": 4.86}, {"member": "n = 12 (Al36Yb12N48)", "r²SCAN+rVV10": 3.7, "r²SCAN": 3.72, "PBEsol": 3.11, "LDA": 3.21, "HSE06": 4.42}, {"member": "n = 16 (Al32Yb16N48)", "r²SCAN+rVV10": 3.47, "r²SCAN": 3.49, "PBEsol": 2.92, "LDA": 3.02, "HSE06": 4.19}], "agreement": {"margin": 0.03, "all methods": {"on_each_member's_sign": {"agree": 6, "disagree": 0}, "on_each_pair's_order": {"agree": 15, "disagree": 0}}, "r²SCAN against r²SCAN+rVV10": {"on_each_member's_sign": {"agree": 6, "disagree": 0}, "on_each_pair's_order": {"agree": 15, "disagree": 0}, "mean_difference": 0.015, "mean_absolute_difference_as_percent_of_the_mean_size": 0.4, "mean_absolute_difference_in_changes_between_members_as_percent_of_their_mean_size": 0.9}, "PBEsol against r²SCAN+rVV10": {"on_each_member's_sign": {"agree": 6, "disagree": 0}, "on_each_pair's_order": {"agree": 15, "disagree": 0}, "mean_difference": -0.675, "mean_absolute_difference_as_percent_of_the_mean_size": 16.0, "mean_absolute_difference_in_changes_between_members_as_percent_of_their_mean_size": 16.4}, "LDA against r²SCAN+rVV10": {"on_each_member's_sign": {"agree": 6, "disagree": 0}, "on_each_pair's_order": {"agree": 15, "disagree": 0}, "mean_difference": -0.458, "mean_absolute_difference_as_percent_of_the_mean_size": 10.9, "mean_absolute_difference_in_changes_between_members_as_percent_of_their_mean_size": 3.6}, "HSE06 against r²SCAN+rVV10": {"on_each_member's_sign": {"agree": 6, "disagree": 0}, "on_each_pair's_order": {"agree": 15, "disagree": 0}, "mean_difference": 0.738, "mean_absolute_difference_as_percent_of_the_mean_size": 17.5, "mean_absolute_difference_in_changes_between_members_as_percent_of_their_mean_size": 3.4}}}, {"quantity": "the barrier to uniform reversal by the layered hexagonal structure, in meV per formula unit", "methods_and_checks": ["DFT, from structures that the learned potential PET-MAD proposed. Each semilocal functional has its own relaxations, and any other method is a single point on those of r²SCAN+rVV10. A barrier is its top over the starting state, so it leaves out the larger climb from any lower structure on the way. Barriers have no measured values. The nearest checks against measurements follow, for r²SCAN+rVV10. The steepest slope of a uniform reversal's energy against its polarisation, in stress-free cells, against alloy films' coercive fields: 4.0 times as large on 9 values (mark 50%). This missed our marks. In clamped AlScN it's 6 times. Films switch by nuclei and moving walls. That slope's relative changes, against those of coercive fields: the changes are 39% off; 12 of 14 go the right way. This met our marks."], "members": [{"member": "n = 0 (Al48N48)", "r²SCAN+rVV10": 226.2, "r²SCAN": 234.8, "PBEsol": 194.5, "LDA": 194.1, "HSE06": 223.6, "RPA@r²SCAN": 243.0}, {"member": "n = 2 (Al46Yb2N48)", "r²SCAN+rVV10": 219.6, "r²SCAN": 228.6, "PBEsol": 185.6, "LDA": 184.6, "HSE06": 217.5}, {"member": "n = 4 (Al44Yb4N48)", "r²SCAN+rVV10": 208.3, "r²SCAN": 217.5, "PBEsol": 172.9, "LDA": 171.3, "HSE06": 206.7}, {"member": "n = 8 (Al40Yb8N48)", "r²SCAN+rVV10": 213.4, "r²SCAN": 223.2, "PBEsol": 172.7, "LDA": 170.1, "HSE06": 213.3}, {"member": "n = 12 (Al36Yb12N48)", "r²SCAN+rVV10": 203.9, "r²SCAN": 213.3, "PBEsol": 164.4, "LDA": 162.1, "HSE06": 205.1}, {"member": "n = 16 (Al32Yb16N48)", "r²SCAN+rVV10": 179.6, "r²SCAN": 188.9, "PBEsol": 142.9, "LDA": 140.1, "HSE06": 181.6}], "agreement": {"margin": 2.0, "all methods": {"on_each_member's_sign": {"agree": 6, "disagree": 0}, "on_each_pair's_order": {"agree": 13, "disagree": 0, "too_close_to_tell": 2}}, "r²SCAN against r²SCAN+rVV10": {"on_each_member's_sign": {"agree": 6, "disagree": 0}, "on_each_pair's_order": {"agree": 15, "disagree": 0}, "mean_difference": 9.22, "mean_absolute_difference_as_percent_of_the_mean_size": 4.4, "mean_absolute_difference_in_changes_between_members_as_percent_of_their_mean_size": 2.6}, "PBEsol against r²SCAN+rVV10": {"on_each_member's_sign": {"agree": 6, "disagree": 0}, "on_each_pair's_order": {"agree": 14, "disagree": 0, "too_close_to_tell": 1}, "mean_difference": -36.3, "mean_absolute_difference_as_percent_of_the_mean_size": 17.4, "mean_absolute_difference_in_changes_between_members_as_percent_of_their_mean_size": 22.0}, "LDA against r²SCAN+rVV10": {"on_each_member's_sign": {"agree": 6, "disagree": 0}, "on_each_pair's_order": {"agree": 14, "disagree": 0, "too_close_to_tell": 1}, "mean_difference": -38.1, "mean_absolute_difference_as_percent_of_the_mean_size": 18.3, "mean_absolute_difference_in_changes_between_members_as_percent_of_their_mean_size": 27.7}, "HSE06 against r²SCAN+rVV10": {"on_each_member's_sign": {"agree": 6, "disagree": 0}, "on_each_pair's_order": {"agree": 14, "disagree": 0, "too_close_to_tell": 1}, "mean_difference": -0.533, "mean_absolute_difference_as_percent_of_the_mean_size": 0.8, "mean_absolute_difference_in_changes_between_members_as_percent_of_their_mean_size": 12.1}}}, {"quantity": "the barrier on the lowest free path found, in meV per formula unit", "methods_and_checks": ["DFT, from structures that the learned potential PET-MAD proposed. Each semilocal functional has its own relaxations, and any other method is a single point on those of r²SCAN+rVV10. A barrier is its top over the starting state, so it leaves out the larger climb from any lower structure on the way. On a free path the rows of atoms needn't reverse in step, so its barrier depends on the cell's size. The main method is r²SCAN+rVV10. The other methods have only the saddle that is highest in the main one. Barriers have no measured values. The nearest checks against measurements follow, for r²SCAN+rVV10. The steepest slope of a uniform reversal's energy against its polarisation, in stress-free cells, against alloy films' coercive fields: 4.0 times as large on 9 values (mark 50%). This missed our marks. In clamped AlScN it's 6 times. Films switch by nuclei and moving walls. That slope's relative changes, against those of coercive fields: the changes are 39% off; 12 of 14 go the right way. This met our marks."], "members": [{"member": "n = 0 (Al48N48)", "r²SCAN+rVV10": 95.0, "r²SCAN": 91.4, "PBEsol": 92.5, "LDA": 96.0, "HSE06": 92.0}, {"member": "n = 2 (Al46Yb2N48)", "r²SCAN+rVV10": 85.2, "r²SCAN": 81.6, "PBEsol": 83.6, "LDA": 86.9, "HSE06": 82.0}, {"member": "n = 4 (Al44Yb4N48)", "r²SCAN+rVV10": 75.5, "r²SCAN": 71.8, "PBEsol": 74.3, "LDA": 77.5, "HSE06": 71.5}, {"member": "n = 8 (Al40Yb8N48)", "r²SCAN+rVV10": 74.6, "r²SCAN": 71.8, "PBEsol": 71.9, "LDA": 74.9, "HSE06": 70.4}, {"member": "n = 12 (Al36Yb12N48)", "r²SCAN+rVV10": 69.6, "r²SCAN": 65.4, "PBEsol": 67.7, "LDA": 71.3, "HSE06": 63.1}, {"member": "n = 16 (Al32Yb16N48)", "r²SCAN+rVV10": 47.2, "r²SCAN": 44.1, "PBEsol": 45.6, "LDA": 48.6, "HSE06": 40.0}], "agreement": {"margin": 2.0, "all methods": {"on_each_member's_sign": {"agree": 6, "disagree": 0}, "on_each_pair's_order": {"agree": 14, "disagree": 0, "too_close_to_tell": 1}}, "r²SCAN against r²SCAN+rVV10": {"on_each_member's_sign": {"agree": 6, "disagree": 0}, "on_each_pair's_order": {"agree": 14, "disagree": 0, "too_close_to_tell": 1}, "mean_difference": -3.5, "mean_absolute_difference_as_percent_of_the_mean_size": 4.7, "mean_absolute_difference_in_changes_between_members_as_percent_of_their_mean_size": 3.1}, "PBEsol against r²SCAN+rVV10": {"on_each_member's_sign": {"agree": 6, "disagree": 0}, "on_each_pair's_order": {"agree": 14, "disagree": 0, "too_close_to_tell": 1}, "mean_difference": -1.92, "mean_absolute_difference_as_percent_of_the_mean_size": 2.6, "mean_absolute_difference_in_changes_between_members_as_percent_of_their_mean_size": 3.7}, "LDA against r²SCAN+rVV10": {"on_each_member's_sign": {"agree": 6, "disagree": 0}, "on_each_pair's_order": {"agree": 14, "disagree": 0, "too_close_to_tell": 1}, "mean_difference": 1.35, "mean_absolute_difference_as_percent_of_the_mean_size": 1.8, "mean_absolute_difference_in_changes_between_members_as_percent_of_their_mean_size": 3.8}, "HSE06 against r²SCAN+rVV10": {"on_each_member's_sign": {"agree": 6, "disagree": 0}, "on_each_pair's_order": {"agree": 14, "disagree": 0, "too_close_to_tell": 1}, "mean_difference": -4.68, "mean_absolute_difference_as_percent_of_the_mean_size": 6.3, "mean_absolute_difference_in_changes_between_members_as_percent_of_their_mean_size": 10.8}}}, {"quantity": "the polarisation that reverses by the layered hexagonal structure, in μC/cm²", "methods_and_checks": ["DFT, from structures that the learned potential PET-MAD proposed. Each semilocal functional has its own relaxations, and any other method is a single point on those of r²SCAN+rVV10. The nearest checks against measurements follow, for r²SCAN+rVV10. The polarisation, against the remanent one of AlScN, AlBN, AlYN, AlGdN, GaScN and ZnMgO films: 7% off on 15 values (mark 10%); the changes are 37% off; 6 of 6 go the right way. This met our marks."], "members": [{"member": "n = 0 (Al48N48)", "r²SCAN+rVV10": 135.0, "r²SCAN": 134.7, "PBEsol": 133.8, "LDA": 136.0}, {"member": "n = 2 (Al46Yb2N48)", "r²SCAN+rVV10": 131.9, "r²SCAN": 131.6, "PBEsol": 130.7, "LDA": 132.8}, {"member": "n = 4 (Al44Yb4N48)", "r²SCAN+rVV10": 127.7, "r²SCAN": 127.5, "PBEsol": 126.6, "LDA": 128.6}, {"member": "n = 8 (Al40Yb8N48)", "r²SCAN+rVV10": 121.1, "r²SCAN": 121.0, "PBEsol": 120.1, "LDA": 121.8}, {"member": "n = 12 (Al36Yb12N48)", "r²SCAN+rVV10": 113.9, "r²SCAN": 114.0, "PBEsol": 113.0, "LDA": 114.4}, {"member": "n = 16 (Al32Yb16N48)", "r²SCAN+rVV10": 107.7, "r²SCAN": 107.9, "PBEsol": 106.6, "LDA": 107.8}], "agreement": {"margin": 0.3, "all methods": {"on_each_member's_sign": {"agree": 6, "disagree": 0}, "on_each_pair's_order": {"agree": 15, "disagree": 0}}, "r²SCAN against r²SCAN+rVV10": {"on_each_member's_sign": {"agree": 6, "disagree": 0}, "on_each_pair's_order": {"agree": 15, "disagree": 0}, "mean_difference": -0.1, "mean_absolute_difference_as_percent_of_the_mean_size": 0.2, "mean_absolute_difference_in_changes_between_members_as_percent_of_their_mean_size": 1.9}, "PBEsol against r²SCAN+rVV10": {"on_each_member's_sign": {"agree": 6, "disagree": 0}, "on_each_pair's_order": {"agree": 15, "disagree": 0}, "mean_difference": -1.08, "mean_absolute_difference_as_percent_of_the_mean_size": 0.9, "mean_absolute_difference_in_changes_between_members_as_percent_of_their_mean_size": 1.1}, "LDA against r²SCAN+rVV10": {"on_each_member's_sign": {"agree": 6, "disagree": 0}, "on_each_pair's_order": {"agree": 15, "disagree": 0}, "mean_difference": 0.683, "mean_absolute_difference_as_percent_of_the_mean_size": 0.6, "mean_absolute_difference_in_changes_between_members_as_percent_of_their_mean_size": 3.0}}}]}